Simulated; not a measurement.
{"formula": "Rb2Pu3OsO12", "space_group": "P-1", "property": "magnetic ground state among collinear orders", "method": {"name": "r²SCAN+U (U = 1 eV on Pu)", "program": "dft", "known_error": "Our tests don't give its error for the magnetic order of a compound of Np or Pu, and it can choose the wrong order, or give one to a crystal that really has none."}, "notes": ["The moments are spins alone, and a site's is that within a sphere whose radius is about 0.4 of its atom's shortest bond. That holds only a third to three quarters of a 4d or 5d ion's spin.", "A label such as Pu2 counts that element's sites, in the structure's order.", "The values with spin–orbit coupling rest on a further run, with no atom moved and the spins started along c. All the others leave it out. A small change in an actinide's spin doesn't show that the coupling matters little.", "The moments on plutonium are the spins alone, without the orbital moment, which opposes the spin and is usually as large or larger. The real moments on plutonium, and their order, may be quite different, or they may vanish.", "The magnetic orders were compared without spin–orbit coupling, which is strong on Os, and can change which is lowest."], "caution": "Some of these results are doubtful; see the notes after them.", "structure": {"cell": {"a": 6.908, "b": 7.06, "c": 7.394, "alpha": 116.33, "beta": 91.31, "gamma": 115.95}, "sites": [["Rb", "2i", 0.3796, 0.7632, 0.6196], ["Pu", "1a", 0, 0, 0], ["Pu", "1b", 0, 0, 0.5], ["Pu", "1e", 0.5, 0.5, 0], ["Os", "1c", 0, 0.5, 0], ["O", "2i", 0.0304, 0.2105, 0.4021], ["O", "2i", 0.1075, 0.8368, 0.2135], ["O", "2i", 0.1647, 0.434, 0.1507], ["O", "2i", 0.2387, 0.6019, 0.9018], ["O", "2i", 0.3007, 0.1125, 0.0069], ["O", "2i", 0.3759, 0.2634, 0.7129]], "relaxed_in": "r²SCAN+U (U = 1 eV on Pu)", "starting_structure": "a calculated one from the Alexandria database"}, "values": {"magnetic_order": "antiferromagnetic", "kind_of_order_is_decided_in_this_method": true, "net_moment_μB_per_formula_unit": 0.0, "site_moments_μB": {"Pu2": [2.51, -2.51], "Pu1": [2.55, -2.55], "Pu3": [2.62, -2.62], "Os": [0.34, -0.34], "O2": [0.06, -0.06], "O3": [0.11, -0.11], "O1": [0.15, -0.15], "O5": [0.14, -0.14], "O6": [0.15, -0.15]}, "with_spin_orbit": {"sizes_of_spin_moments_μB": {"Pu": {"from": 2.38, "to": 2.49}, "Os": 0.32, "O": {"from": 0.02, "to": 0.14}}}, "without_it_on_the_same_k_points": {"sizes_of_spin_moments_μB": {"Pu": {"from": 2.51, "to": 2.62}, "Os": 0.34, "O": {"from": 0.02, "to": 0.15}}}, "list_of_orders": [{"order": "the ground state's order (spins opposed in all of the Os–Pu3 pairs at 3.47 Å, half of the Os–Pu1 pairs at 3.51 Å, all of the Os–Pu2 pairs at 3.82 Å and none of the Pu2–Pu3 pairs at 3.89 Å)", "energy_meV_per_magnetic_atom": -6.2}, {"order": "spins opposed in all of the Os–Pu3 pairs at 3.47 Å, none of the Os–Pu1 pairs at 3.51 Å, all of the Os–Pu2 pairs at 3.82 Å and none of the Pu2–Pu3 pairs at 3.89 Å", "energy_meV_per_magnetic_atom": -5.3}, {"order": "spins opposed in half of the Os–Pu3 pairs at 3.47 Å, half of the Os–Pu1 pairs at 3.51 Å, half of the Os–Pu2 pairs at 3.82 Å and none of the Pu2–Pu3 pairs at 3.89 Å", "energy_meV_per_magnetic_atom": -3.5}, {"order": "Os opposed to Pu (spins opposed in all of the Os–Pu3 pairs at 3.47 Å, all of the Os–Pu1 pairs at 3.51 Å, all of the Os–Pu2 pairs at 3.82 Å and none of the Pu2–Pu3 pairs at 3.89 Å)", "energy_meV_per_magnetic_atom": -0.6}, {"order": "parallel spins", "energy_meV_per_magnetic_atom": 0}]}, "ground_state": {"method": "r²SCAN+U", "program": "dft", "energy_above_hull_meV_per_atom": 78}, "notes_on_the_results": {"notes": ["By their coarse meshes of k-points, the list's energies can be several meV off.", "The crystal's relaxation began in space group R-3m with 18 atoms in the primitive cell, and didn't keep that symmetry.", "Spins are opposed in all of the Os–Pu3 pairs at 3.45 Å and in half of the Os–Pu1 pairs at 3.53 Å.", "This is the lowest state found from 39 collinear starts. The list's distances and energies, per Pu or Os atom, are from rougher runs with fewer k-points, on the structure relaxed from parallel spins. With the two compared states relaxed and with the full k-points, this state lies 8.1 meV per Pu or Os atom below parallel spins. The list leaves out further states, from −3.0 up.", "The electrons with a U may settle in several states, and this is the lowest that a search found in this cell. The orbitals with a U have less symmetry than the starting structure, and the atoms were free to follow. An order of f orbitals can distort a crystal far more here than it really does.", "The ground state's band edges weren't searched for again with spin–orbit coupling, so its gap with that may be too wide.", "The crystal has moments on Os, which has no U, and in our tests on such compounds the gap in r²SCAN+U was typically a third of HSE06's."]}}